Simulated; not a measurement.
{"material": "amorphous SiO₂/largely crystalline HfO₂ with an oxide layer of Ra", "family": "dipole layers between amorphous silica and largely crystalline hafnia", "design": {"dopant": "Ra", "codopant": null, "share": 50}, "added_cations_1e14_per_cm2": {"Ra": 7.26}, "method": "Learned potentials made this structure. NEP89 quenched the two films, and PET-MAD relaxed them, and then, with every mass set to 25 u, melted the middle of the stack at 5000 K, held it at 3200 K for 4.5 ps, cooled it to 1400 K in 9 ps and then to 100 K, and relaxed it. r²SCAN at 500 eV (PAW, Γ point, dipole correction) then relaxed it for up to 12 steps, towards 0.12 eV/Å. Atoms tagged 0 stayed where the potentials put them, and those tagged 2 moved as one body. The undoped stacks' and crystalline oxides' values were calculated beforehand in the DFT code, with the same PAW files. A threshold shift is the vacuum step of a blank, which is the same stack with a layer of HfO₂, less this stack's.", "check_against_measurements": "This method missed its check: for six elements, differences between mean shifts were 0.32 V off, where 0.25 was allowed and predicting no change gives 0.44. That supports a large change's direction, and not its size. The other quantities are unchecked. No measured shift was compared for Ra.", "limits": "There is no silicon channel, gate metal or fixed charge, and the layer was put at the interface by hand. The potentials have no explicit long-range electrostatics. PET-MAD's energies favour large dipoles more than r²SCAN's do, so it probably exaggerates differences between layers. The slab's free faces can set its gap. The melt's height is fixed by an assumed volume for each oxide, which the added thickness mostly repeats.", "note": "This is one small glass. Its step scatters from glass to glass by 0.6 to 1.2 V, depending on the layer, so only the mean of many is a prediction. A state's shares are as the DFT code divides it among the atoms, and another division would give other shares.", "zero_of_the_shifts": "The blank only adds HfO₂ to HfO₂, which should shift nothing, yet its vacuum step lies 0.26 ± 0.05 V from that of the stack with no layer, for an unknown cause. So the zero of these shifts is unsure by about that much, and those from the blank were mostly more negative than the measured ones.", "threshold_shift_of_all_cells_V": {"mean": -1.057, "standard_error": 0.083, "cells": 127, "mean_from_the_stack_with_no_layer": -0.793}, "r2SCAN": {"vacuum_step_hafnia_less_silica_eV": 0.484, "slab_gap_eV": 3.536, "highest_filled_state_shares": {"O": 0.93, "Si": 0.0, "Hf": 0.03, "Ra": 0.04}, "lowest_empty_state_shares": {"O": 0.7, "Si": 0.27, "Hf": 0.01, "Ra": 0.02}, "threshold_shift_V": -1.977, "largest_force_left_eV_per_angstrom": 0.094, "dopants": {"Ra": {"effective_coordination_number": 5.93, "oxygen_bond_angstrom": 2.781, "share_of_its_oxygens_on_Si": 0.33, "share_of_its_oxygens_on_Hf": 0.79}}, "Si_O_Si_bridges": 43, "oxygens_on_one_Si": 9, "O_O_bonds": 0}, "HSE06_on_that_structure": {"vacuum_step_hafnia_less_silica_eV": 0.402, "slab_gap_eV": 4.49}, "structure_from_the_learned_potentials": {"cell_angstrom": [10.5, 10.5, 30.0], "elements": "O Si Si O O Si Si O O Si O O Si O O O O O Si O O O O O O O O O Si O O Si O O O Si Si O O O Si O O O Si O O Si O O Si Si Si O Si O O O O Si O O Si Si Si O Si Si O O O O Hf Hf O Hf Hf O O O Hf Hf O O O O O O O O O O Hf O O O Hf Hf Hf O O O O O O Hf O Hf O O O O O O O O O Hf Hf Hf O O O Hf O O O Hf O O Hf Hf Hf O O Hf O O Hf O O Hf O Hf O O Ra Ra O O Ra O O Ra Ra O Ra Ra O Ra", "tags": "1000101111101001001100001010101011101111000010000101110001101010001001101211121122121222121222211212211122211212112222212111111212112122221111221111111111111111", "positions_angstrom": [[10.368, 0.019, 10.017], [2.773, 7.508, 6.11], [5.548, 6.995, 6.914], [3.584, 1.217, 7.855], [2.054, 1.481, 9.973], [3.217, 6.475, 8.621], [10.069, 5.458, 10.643], [5.53, 2.926, 13.052], [4.462, 0.311, 10.073], [5.802, 10.028, 10.578], [8.565, 2.193, 9.516], [2.497, 7.604, 7.71], [0.971, 0.819, 10.95], [8.548, 8.969, 5.952], [0.393, 4.509, 6.689], [1.86, 7.913, 12.471], [6.854, 7.806, 7.426], [10.115, 5.268, 9.052], [3.584, 1.506, 9.436], [8.835, 3.522, 15.864], [9.142, 8.653, 8.523], [6.147, 5.694, 6.153], [2.276, 0.732, 5.723], [8.913, 0.657, 7.49], [4.599, 6.96, 12.552], [10.33, 0.14, 5.345], [10.358, 1.791, 11.61], [8.212, 4.478, 7.396], [9.072, 2.569, 11.023], [4.796, 1.503, 5.573], [9.1, 6.468, 11.47], [2.027, 4.667, 6.643], [3.163, 7.064, 10.206], [9.285, 5.555, 14.148], [4.085, 3.006, 9.822], [0.05, 9.358, 8.943], [5.311, 4.04, 9.633], [7.842, 7.594, 13.368], [5.542, 8.358, 10.448], [9.861, 5.577, 16.829], [6.69, 4.342, 6.853], [7.545, 0.778, 5.229], [4.416, 7.71, 5.958], [2.776, 3.269, 6.233], [8.345, 6.152, 12.925], [5.593, 3.934, 7.996], [2.401, 5.958, 5.675], [9.656, 5.201, 7.504], [9.346, 6.672, 6.894], [9.58, 4.06, 11.183], [8.824, 0.057, 5.957], [4.804, 6.994, 11.014], [1.645, 7.379, 11.003], [0.864, 8.244, 9.885], [1.202, 10.078, 6.05], [2.55, 5.073, 8.131], [4.798, 6.534, 8.275], [1.077, 5.87, 11.047], [5.084, 5.491, 10.382], [6.364, 1.635, 5.986], [6.514, 3.499, 10.558], [6.475, 1.238, 7.568], [6.735, 3.51, 12.183], [3.366, 1.736, 6.34], [7.773, 1.135, 8.552], [0.888, 9.844, 7.641], [8.698, 5.153, 15.657], [8.456, 7.984, 7.218], [6.737, 3.186, 5.741], [7.192, 4.991, 12.684], [7.116, 0.042, 9.671], [1.851, 8.677, 5.457], [8.013, 3.332, 20.589], [4.619, 2.086, 24.345], [9.712, 2.027, 20.669], [0.964, 3.154, 20.716], [1.218, 8.593, 20.636], [2.868, 0.938, 24.769], [2.659, 4.363, 20.996], [4.861, 1.991, 15.669], [2.866, 10.004, 23.242], [6.371, 10.002, 23.24], [8.65, 4.268, 18.859], [4.618, 3.339, 22.763], [8.976, 7.407, 19.425], [6.371, 8.629, 24.71], [9.869, 8.628, 24.721], [8.129, 8.591, 22.759], [6.884, 2.184, 19.525], [2.866, 6.19, 24.77], [4.658, 6.868, 16.683], [4.619, 0.614, 22.954], [9.866, 4.748, 23.246], [8.118, 5.867, 22.95], [6.369, 0.937, 24.768], [6.296, 10.026, 21.085], [7.981, 8.906, 20.478], [4.618, 7.337, 24.342], [9.952, 5.735, 19.389], [1.11, 8.591, 22.759], [8.121, 3.341, 22.762], [9.989, 9.659, 21.064], [3.726, 10.421, 14.05], [6.847, 0.084, 14.729], [1.117, 0.618, 22.953], [2.865, 4.75, 23.248], [4.617, 5.864, 22.956], [2.714, 5.457, 19.229], [6.484, 4.492, 21.1], [6.37, 3.379, 24.716], [1.938, 6.586, 17.676], [8.12, 0.618, 22.95], [0.223, 9.732, 14.534], [3.781, 7.14, 19.572], [1.117, 3.34, 22.766], [2.864, 8.63, 24.71], [6.368, 6.189, 24.769], [8.12, 2.084, 24.344], [6.368, 4.751, 23.245], [10.234, 0.574, 19.368], [4.619, 8.589, 22.759], [4.01, 4.284, 18.351], [4.335, 9.515, 18.556], [5.34, 1.052, 13.936], [2.494, 8.843, 15.886], [0.993, 9.481, 18.826], [1.643, 1.598, 19.75], [8.12, 7.337, 24.341], [0.927, 4.239, 18.882], [9.864, 3.377, 24.72], [1.989, 9.427, 13.802], [3.351, 7.983, 17.5], [1.115, 7.338, 24.343], [1.091, 6.677, 20.231], [9.865, 6.185, 24.771], [9.868, 9.999, 23.244], [9.868, 0.934, 24.771], [1.116, 5.865, 22.955], [4.749, 8.787, 20.418], [9.879, 4.644, 21.099], [2.905, 9.58, 21.091], [0.001, 3.504, 17.098], [2.868, 3.379, 24.721], [1.117, 2.084, 24.348], [6.424, 7.712, 20.11], [6.032, 10.413, 12.123], [2.718, 0.962, 17.022], [5.698, 8.047, 14.601], [1.62, 0.025, 12.14], [7.959, 2.389, 12.208], [4.55, 2.259, 20.439], [10.136, 1.598, 17.635], [8.476, 10.124, 18.951], [10.227, 8.265, 16.626], [6.326, 5.727, 18.492], [7.294, 5.84, 15.929], [3.855, 4.418, 15.453], [8.74, 9.988, 12.766], [1.607, 3.231, 16.124], [7.288, 1.464, 17.041]]}, "structure_after_r2SCAN": {"cell_angstrom": [10.5, 10.5, 30.0], "elements": "O Si Si O O Si Si O O Si O O Si O O O O O Si O O O O O O O O O Si O O Si O O O Si Si O O O Si O O O Si O O Si O O Si Si Si O Si O O O O Si O O Si Si Si O Si Si O O O O Hf Hf O Hf Hf O O O Hf Hf O O O O O O O O O O Hf O O O Hf Hf Hf O O O O O O Hf O Hf O O O O O O O O O Hf Hf Hf O O O Hf O O O Hf O O Hf Hf Hf O O Hf O O Hf O O Hf O Hf O O Ra Ra O O Ra O O Ra Ra O Ra Ra O Ra", "tags": "1000101111101001001100001010101011101111000010000101110001101010001001101211121122121222121222211212211122211212112222212111111212112122221111221111111111111111", "positions_angstrom": [[10.361, 0.019, 9.991], [2.773, 7.508, 6.11], [5.548, 6.995, 6.914], [3.584, 1.217, 7.855], [2.041, 1.485, 9.955], [3.217, 6.475, 8.621], [10.118, 5.397, 10.646], [5.52, 2.865, 12.943], [4.45, 0.255, 10.01], [5.802, 9.984, 10.512], [8.603, 2.157, 9.515], [2.497, 7.604, 7.71], [0.995, 0.76, 10.943], [8.548, 8.969, 5.952], [0.393, 4.509, 6.689], [1.803, 7.761, 12.454], [6.854, 7.806, 7.426], [10.115, 5.268, 9.052], [3.576, 1.481, 9.445], [8.906, 3.097, 15.401], [9.142, 8.653, 8.523], [6.147, 5.694, 6.153], [2.276, 0.732, 5.723], [8.913, 0.657, 7.49], [4.589, 6.961, 12.508], [10.33, 0.14, 5.345], [10.386, 1.701, 11.652], [8.212, 4.478, 7.396], [9.129, 2.506, 11.036], [4.796, 1.503, 5.573], [9.167, 6.405, 11.472], [2.027, 4.667, 6.643], [3.167, 7.075, 10.177], [9.361, 5.391, 14.07], [4.095, 2.972, 9.821], [0.05, 9.358, 8.943], [5.31, 4.017, 9.636], [7.936, 7.499, 13.42], [5.549, 8.319, 10.346], [9.765, 5.056, 16.697], [6.69, 4.342, 6.853], [7.545, 0.778, 5.229], [4.416, 7.71, 5.958], [2.776, 3.269, 6.233], [8.394, 6.069, 12.923], [5.593, 3.934, 7.996], [2.401, 5.958, 5.675], [9.656, 5.201, 7.504], [9.346, 6.672, 6.894], [9.69, 3.974, 11.154], [8.824, 0.057, 5.957], [4.81, 6.986, 10.981], [1.638, 7.331, 10.963], [0.86, 8.21, 9.844], [1.202, 10.078, 6.05], [2.55, 5.073, 8.131], [4.798, 6.534, 8.275], [1.148, 5.794, 10.943], [5.041, 5.464, 10.353], [6.364, 1.635, 5.986], [6.55, 3.489, 10.497], [6.475, 1.238, 7.568], [6.751, 3.458, 12.135], [3.366, 1.736, 6.34], [7.773, 1.135, 8.552], [0.888, 9.844, 7.641], [8.678, 4.717, 15.448], [8.456, 7.984, 7.218], [6.737, 3.186, 5.741], [7.234, 4.942, 12.583], [7.115, 0.007, 9.61], [1.851, 8.677, 5.457], [7.91, 2.647, 20.243], [4.54, 1.435, 23.958], [9.659, 1.36, 20.249], [0.854, 2.576, 20.326], [1.22, 7.916, 20.254], [2.789, 0.287, 24.382], [2.535, 3.79, 20.628], [4.988, 1.876, 15.561], [2.787, 9.352, 22.854], [6.292, 9.351, 22.852], [8.444, 3.542, 18.476], [4.539, 2.688, 22.376], [8.718, 6.723, 19.018], [6.292, 7.978, 24.322], [9.79, 7.977, 24.334], [8.05, 7.94, 22.371], [6.79, 1.403, 19.338], [2.787, 5.539, 24.383], [4.584, 6.581, 16.552], [4.54, -0.037, 22.567], [9.787, 4.097, 22.858], [8.039, 5.216, 22.563], [6.29, 0.286, 24.381], [6.256, 9.425, 20.74], [7.904, 8.324, 19.989], [4.539, 6.686, 23.954], [9.725, 5.08, 18.924], [1.031, 7.94, 22.371], [8.042, 2.69, 22.374], [9.961, 8.993, 20.633], [3.704, 10.386, 14.048], [6.82, -0.075, 14.599], [1.038, -0.033, 22.565], [2.786, 4.099, 22.861], [4.538, 5.213, 22.568], [2.524, 4.926, 18.861], [6.406, 3.855, 20.733], [6.291, 2.728, 24.329], [1.912, 6.005, 17.216], [8.041, -0.034, 22.562], [0.271, 9.624, 14.428], [3.37, 6.756, 19.38], [1.038, 2.688, 22.378], [2.785, 7.979, 24.322], [6.289, 5.538, 24.381], [8.041, 1.433, 23.956], [6.289, 4.1, 22.858], [10.298, -0.054, 18.966], [4.54, 7.938, 22.371], [3.805, 3.753, 18.001], [4.218, 9.111, 18.285], [5.348, 0.963, 13.86], [2.497, 8.464, 15.603], [1.056, 8.816, 18.44], [1.606, 1.021, 19.385], [8.041, 6.686, 23.954], [0.814, 3.641, 18.487], [9.785, 2.726, 24.332], [2.019, 9.294, 13.743], [3.154, 7.584, 17.285], [1.036, 6.687, 23.955], [0.824, 6.046, 19.776], [9.786, 5.534, 24.383], [9.79, 9.348, 22.856], [9.789, 0.282, 24.383], [1.037, 5.214, 22.567], [4.652, 8.299, 20.077], [9.761, 3.984, 20.703], [2.8, 9.077, 20.771], [0.026, 2.923, 16.658], [2.789, 2.728, 24.334], [1.038, 1.433, 23.96], [6.252, 7.233, 19.578], [6.04, 10.357, 12.033], [2.877, 0.683, 16.753], [5.708, 7.898, 14.643], [1.706, -0.129, 12.005], [7.976, 2.344, 12.164], [4.4, 1.631, 20.067], [10.214, 1.042, 17.26], [8.521, 9.485, 18.46], [10.145, 7.791, 16.296], [6.16, 5.11, 18.209], [7.24, 5.327, 15.686], [3.769, 4.28, 15.224], [8.724, 9.946, 12.781], [1.604, 2.784, 15.668], [7.364, 1.161, 16.871]]}, "run_times": ["melt and quench of 2 cells with the learned potential PET-MAD, 64 runs (160 atoms): 1,939 to 7,159 s each on 4 vCPUs (AMD EPYC, Intel Xeon).", "r²SCAN relaxation, 127 runs (160 atoms): 325 to 2,593 s each on 16 vCPUs (AMD EPYC, Intel Xeon).", "HSE06 single point, 4 runs (160 atoms): 514 to 801 s each on 16 vCPUs (AMD EPYC, Intel Xeon)."]}